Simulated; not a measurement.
{"formula": "CaPdSn4", "space_group": "Cmmm", "property": "Bader charges", "method": {"name": "r²SCAN, with Bader's analysis of the density", "program": "our DFT code", "known_error": "In our tests on over 100 crystals, our DFT code's and VASP's mean charges of an element differed by 0.01 e in the median, and by about 0.3 e at most, in perchlorates, where our DFT code's match a calculation with all the electrons."}, "notes": ["Sites are numbered by element in the order of the structure's list, and are given only where an element's atoms differ by 0.05 e or more.", "A Bader charge is not an oxidation state: in a salt it's usually smaller, and in an alloy it also counts how the atoms share the space.", "Our own script averages the atoms' charges, and gives any maximum of the density on a bond between two like atoms of a non-metal or metalloid to those atoms.", "Electrons between the atoms, as in an electride, count as an atom's unless the density has a maximum there.", "The values leave out spin–orbit coupling.", "The remaining notes are on the crystal's structure and ground state.", "r²SCAN puts grey tin, the reference for Sn, about 0.1 eV per atom too far below white tin, the metal (against the real difference in Mehl et al., arXiv:2010.07168). So a metal's formation energy can be about 0.1 eV too high for each Sn atom, as our fit to measured intermetallics also finds, with a wide scatter. That changes its energy above the hull only where elemental Sn is a competing phase."], "values": {"mean_charges_e": {"Ca": 1.36, "Pd": -0.74, "Sn": -0.15}, "charges_of_unlike_sites_e": {"Sn1": 0.27, "Sn2": 0.31, "Sn3": 0.0, "Sn4": -0.9, "Sn5": -0.01}, "mean_basin_volumes_Å3": {"Ca": 15.1, "Pd": 20.1, "Sn": 29.7}}, "structure": {"cell": {"a": 4.49, "b": 30.028, "c": 4.57}, "sites": [["Ca", "4i", 0, 0.307, 0], ["Pd", "4j", 0, 0.0541, 0.5], ["Sn", "2a", 0, 0, 0], ["Sn", "2c", 0.5, 0, 0.5], ["Sn", "4i", 0, 0.1089, 0], ["Sn", "4j", 0, 0.2189, 0.5], ["Sn", "4j", 0, 0.39, 0.5]], "relaxed_in": "r²SCAN", "starting_structure": "a calculated one from the Alexandria database"}, "ground_state": {"method": "r²SCAN", "program": "our DFT code", "energy_above_hull_meV_per_atom": 98, "magnetic_order": "none"}, "run_times": {"this_property": ["Our DFT code, r²SCAN single point with Bader charges (12 atoms, 432 k-points): 19 s on 16 vCPUs (Intel Xeon)."]}}